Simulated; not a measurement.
{"formula": "Be2SnGeP4", "space_group": "I-4", "property": "band gap", "method": {"name": "HSE06, without phonons or spin–orbit coupling, but for the values that name the coupling", "program": "dft", "known_error": "In our tests on 150 semiconductors to which it gave 1 to 4 eV, HSE06 missed the measured gap by 0.3 eV on average, and was up to about 1 eV too narrow in ionic ones."}, "notes": ["HSE06's band edges were sought on its k-mesh, at points where the ground state's bands lie at or near their edges, and where its own levels pointed to a narrower gap. So a place that symmetry doesn't fix is usually taken from those bands, and is only rough.", "The change that spin–orbit coupling makes to the gap is from HSE06 made self-consistent with it.", "Coordinates of k are in the reciprocal axes of the conventional cell."], "values": {"band_gap_eV": 1.62, "gap_type": "indirect", "valence_top_at": "Γ", "conduction_bottom_at": "near k = (0, 0, 0.8)", "least_direct_gap_eV": 1.85, "least_direct_gap_at": "Γ", "band_gap_with_spin_orbit_eV": 1.59, "least_direct_gap_with_spin_orbit_eV": 1.81}, "structure": {"cell": {"a": 5.297, "c": 10.645}, "sites": [["Be", "2a", 0, 0, 0], ["Be", "2c", 0, 0.5, 0.25], ["Sn", "2b", 0, 0, 0.5], ["Ge", "2d", 0, 0.5, 0.75], ["P", "8g", 0.2121, 0.2351, 0.1302]], "relaxed_in": "r²SCAN", "starting_structure": "a calculated one from the Open Quantum Materials Database"}, "ground_state": {"method": "r²SCAN", "program": "dft", "energy_above_hull_meV_per_atom": 14, "band_gap_eV": 1.16, "band_gap_with_spin_orbit_eV": 1.13, "magnetic_order": "none"}, "run_times": {"this_property": ["HSE06 single point with band energies, 3 runs (8 atoms): from 15 s (32 k-points, bands at 1 k-point) to 44 s (5×5×5 k-mesh, bands at 3 k-points) on 16 vCPUs (AMD EPYC), summing to 90 s.", "HSE06+SOC single point with band energies (8 atoms, 32 k-points, bands at 1 k-point): 43 s on 16 vCPUs (AMD EPYC).", "Together these used 35 vCPU-minutes."]}}